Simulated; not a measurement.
{"molecule": "S(OEt)2", "what": "The cross section and rate for the ionisation of diethoxosulfur by electrons, with its polarisability, in the gas", "formula": "C4H10O2S", "ligands": {"OEt": "ethoxo"}, "about": "Each species is calculated as one molecule in vacuum, in its lowest form found. Molecules are chosen to fill series, and some have never been made.", "series": ["The ions of M(OEt)2, in the gas", "The ions of S(OEt)X, in the gas", "The ions of SX2, in the gas", "The ions of SH₂₋ₙ(OEt)ₙ, in the gas", "The ions of S(OH)₂₋ₙ(OEt)ₙ, in the gas"], "method": {"structure": "The lowest form found of the neutral, a singlet, from starts that the learned potential OrbMol-v2 proposed. It was relaxed in ωB97X-D3(BJ), in PySCF.", "cross_section": "The binary-encounter-Bethe (BEB) model of Kim and Rudd (Phys. Rev. A 50, 3954), a formula with no fitted constant, on the binding and kinetic energies of Hartree–Fock orbitals from PySCF 2.15.1. Those are in def2-TZVP. The level with the largest share (95%) of the orbital that ωB97X-D3(BJ)'s ion lacks is moved to ωB97M-V's vertical ionisation energy, as is any that lies above that, and the others keep Hartree–Fock's energies, which are often too deep. The rates depend strongly on those levels, so they're rougher than the peak. It's the total over all the ions that a collision gives, but leaves out excitation followed by autoionisation. Orbitals of like energies are listed together. Atoms beyond Ne have that basis uncontracted, and SBKJC core potentials, after Huo and Kim (Chem. Phys. Lett. 319, 576). Ionisation from those cores is left out.", "on_G₀W₀'s_levels": "The same sum, on ωB97X-D3(BJ)'s orbitals in that basis, with their binding energies from PySCF's G₀W₀ (density-fitted, by analytic continuation), and with no level moved. Each estimates a band of the photoelectron spectrum, without spin–orbit coupling, though beyond about 20 eV a real band often breaks up into satellites. Levels that DFT puts deeper than 40 eV only keep DFT's energies, and are marked so. A level's make-up is Löwdin's, in the free atoms' orbitals.", "dipole_and_polarisability": "ωB97M-V without its VV10 term, in PySCF, with all electrons in x2c-TZVPPall and diffuse functions. The polarisability is the electronic part alone, from the dipole in small static fields."}, "checks_against_measurements": ["On 13 measured peak cross sections of main-group molecules (etchants, CO2 and halides of Si, Ga, Ge and Sn), BEB on Hartree–Fock's levels is off by a mean of 1.54 Å² (20.6%), and it misses the limits that were set beforehand (20% in values, 50% in their differences, and 85% of those with the right sign). Its mean signed error is -9.8%, and its largest is 3.71 Å². Its differences between related molecules are 38% off, and 10 of the 11 that are clearly not zero have the right sign. On those 13, BEB on G₀W₀'s levels is off by 22.7%, and misses the limits too. On 7 more (alcohols, oxides of nitrogen and C2H2), which are too few to judge, the two are off by 12.5% and 20.6%, or 16.1% and 19.5% with a rough value for SiMe4.", "The rates, and the cross sections away from the peak, aren't checked.", "On 240 measured photoelectron bands up to 20 eV, of 50 small closed-shell molecules with no metal (matched in order), G₀W₀ is off by a mean of 0.24 eV (1.6%) and at most 1.0 eV, which passes the limit of 3% that was set beforehand. On 58 measured first bands of closed shells, many with heavy atoms, G₀W₀ is off by a mean of 0.15 eV (1.3%) and at most 0.5 eV, which passes the limit of 3% that was set beforehand. Radicals' aren't checked.", "On 16 measured polarisabilities (of hydrides, halides, three metallocenes and OsO4), ωB97M-V is off by a mean of 0.31 Å³ (3.6%), which passes the limit of 6% that was set beforehand, as do its trends. It had no case like this one, so this counts as unchecked."], "vertical_ionisation_energy_eV": {"ωB97M-V": 8.51, "PBE0-D3(BJ)": 8.35, "r²SCAN-D4": 8.23, "B2GP-PLYP-D3(BJ)": 8.4, "CCSD(T)": 8.54}, "Hartree–Fock_orbitals_[binding_eV,kinetic_eV,electrons]": [[9.2, 31.3, 2, "moved to the ionisation energy"], [12.1, 48.8, 2], [12.4, 52.0, 2], [13.4, 34.6, 2], [13.6, 39.8, 2], [14.3, 35.2, 4], [14.9, 33.7, 4], [16.2, 39.1, 4], [16.9, 41.2, 2], [17.6, 32.9, 2], [18.5, 34.4, 2], [19.0, 42.1, 2], [22.3, 39.3, 2], [23.2, 38.5, 2], [24.5, 36.3, 2], [27.8, 39.3, 2], [28.4, 35.4, 2], [37.1, 70.5, 2], [38.5, 61.0, 2], [306.3, 436.0, 8], [560.2, 794.5, 4]], "BEB_cross_section_Å²": {"10 eV": 0.299, "12 eV": 0.691, "15 eV": 1.77, "20 eV": 4.98, "30 eV": 10.3, "50 eV": 15.1, "70 eV": 16.4, "100 eV": 16.3, "200 eV": 13.2, "500 eV": 7.88, "1000 eV": 4.81}, "its_peak": {"eV": 80, "Å²": 16.5}, "BEB_rate_coefficient_for_Maxwellian_electrons_m³_per_s": {"kT = 2 eV": {"value": 4.1e-16, "with_the_methods'_highest_and_lowest_ionisation_energies": [4e-16, 4.8e-16]}, "kT = 3 eV": {"value": 2.9e-15, "with_the_methods'_highest_and_lowest_ionisation_energies": [2.9e-15, 3.2e-15]}, "kT = 5 eV": {"value": 1.9e-14, "with_the_methods'_highest_and_lowest_ionisation_energies": [1.9e-14, 2e-14]}, "kT = 10 eV": {"value": 1e-13, "with_the_methods'_highest_and_lowest_ionisation_energies": [1e-13, 1.1e-13]}}, "on_G₀W₀'s_levels": {"G₀W₀_levels_[binding_eV,kinetic_eV,electrons,make-up]": [[8.7, 33.6, 2, "79% S 3p"], [11.0, 55.4, 4, "64% O 2p"], [12.6, 37.3, 2, "40% C 2p, 25% H 1s"], [12.6, 41.8, 2, "45% C 2p, 22% O 2p"], [13.4, 35.8, 4, "45% C 2p, 32% H 1s"], [14.1, 33.4, 4, "50% C 2p, 31% H 1s"], [14.6, 47.2, 2, "44% O 2p, 40% C 2p"], [15.2, 30.9, 2, "40% C 2p"], [15.3, 40.5, 2, "38% C 2p, 36% O 2p"], [16.3, 30.2, 2, "56% C 2p, 23% H 1s"], [16.8, 31.5, 2, "43% C 2p, 28% O 2p"], [17.5, 42.1, 2, "42% O 2p, 30% C 2p"], [19.9, 40.1, 2, "27% H 1s, 23% C 2p"], [20.8, 39.9, 2, "32% C 2s, 29% H 1s"], [21.6, 38.3, 2, "27% S 3s, 22% C 2s"], [24.4, 40.6, 2, "52% C 2s, 25% H 1s"], [24.9, 36.0, 2, "46% C 2s"], [31.4, 70.8, 2, "67% O 2s"], [32.7, 59.6, 2, "59% O 2s"], [280.3, 435.5, 8, "99% C 1s", "DFT's"], [523.8, 793.8, 4, "100% O 1s", "DFT's"]], "BEB_cross_section_Å²": {"10 eV": 0.247, "12 eV": 0.76, "15 eV": 2.31, "20 eV": 6.21, "30 eV": 12.2, "50 eV": 17.4, "70 eV": 18.6, "100 eV": 18.3, "200 eV": 14.7, "500 eV": 8.7, "1000 eV": 5.29}, "its_peak": {"eV": 77, "Å²": 18.7}, "BEB_rate_coefficient_for_Maxwellian_electrons_m³_per_s": {"kT = 2 eV": 4.6e-16, "kT = 3 eV": 3.5e-15, "kT = 5 eV": 2.3e-14, "kT = 10 eV": 1.2e-13}, "agreement": "Its first level, at 8.65 eV, is 2% above ωB97M-V's vertical ionisation energy. Its peak is 13% above that on Hartree–Fock's levels, and its rate at kT = 3 eV is 19% above theirs."}, "in_ωB97M-V": {"dipole_moment_D": 1.45, "mean_polarisability_Å³": 12.5}, "atoms_in_ωB97X-D3(BJ)_Å": "S 0.000 0.000 0.000; C 0.226 -3.864 -0.532; C 0.012 -2.583 0.246; O 0.263 -1.473 -0.641; H -0.462 -3.920 -1.390; H 1.258 -3.924 -0.911; H 0.044 -4.735 0.118; H -1.020 -2.504 0.629; H 0.701 -2.513 1.104; C 3.606 0.917 1.193; C 2.506 0.647 0.188; O 1.323 0.252 0.914; H 4.527 1.220 0.671; H 3.823 0.016 1.786; H 3.315 1.724 1.883; H 2.784 -0.166 -0.504; H 2.271 1.542 -0.413", "run_times": ["ωB97X-D3(BJ) relaxations of a neutral species, with its vibrations, and its single points in four functionals and with spin–orbit coupling, and its ions at that structure, its Hartree–Fock orbitals and its dipole in small fields, in PySCF (17 atoms): 549 s on 8 vCPUs (AMD EPYC).", "ωB97X-D3(BJ) single points of a neutral and its cation, with the neutral's Hartree–Fock orbitals and G0W0 levels, in PySCF (17 atoms): 73 s on 8 vCPUs (AMD EPYC)."]}